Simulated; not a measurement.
{"formula": "SrPtPoO6", "space_group": "P312", "property": "relaxed structure and formation energy", "method": {"name": "r²SCAN", "program": "our DFT code", "known_error": "On oxides and halides in our tests, it missed measured formation enthalpies by 0.07 eV per atom and volumes by 1% on average."}, "notes": ["A learned potential took the relaxation's first steps, and DFT finished it. No distortion of lower symmetry was looked for, except any that an order of spins or orbitals brings, so the crystal may be unstable against one.", "The values with spin–orbit coupling rest on a further run, with no atom moved. All the others leave it out. In our tests on six compounds, our DFT code and VASP differed by 0.01 eV per atom on average in the coupling's effect on the formation energy.", "The hull is built from a list of measured and predicted phases of these elements, in the same method. Most of those were relaxed by a learned potential and then loosely by DFT, which in a few left the potential's cell as it was.", "In our tests the cohesive energies of 22 transition metals missed by 0.4 eV per atom on average, and a compound carries its elements' errors in proportion.", "Without spin–orbit coupling, which lowers free atoms of Tl, Pb, Bi and Po, the cohesive energy is too high.", "The density takes Po's mass number as 209.", "Our list of phases has no other structure of this formula, so none was compared.", "Nearly all the compounds of Po from which the hull is built are copies of like elements' compounds, so a missing competing phase is likelier than usual.", "Polonium has no stable isotope, so this crystal is radioactive.", "In our tests on compounds of Rh, Ir, Pd, Pt or Au with oxygen or a halogen, the gap in r²SCAN was typically 30 to 50% narrower than HSE06's, which may itself be too wide."], "structure": {"cell": {"a": 5.383, "c": 5.378}, "sites": [["Sr", "1a", 0, 0, 0], ["Pt", "1d", "1/3", "2/3", 0.5], ["Po", "1f", "2/3", "1/3", 0.5], ["O", "6l", 0.0128, 0.3719, 0.706]], "relaxed_in": "r²SCAN", "before_relaxation": {"source": "a guess, made by putting other elements into another crystal's structure, with its cell estimated from like compounds, by learned potentials and a fit to DFT's volumes", "space_group": "P312", "cell": {"a": 5.406, "c": 5.294}, "sites": [["Sr", "1a", 0, 0, 0], ["Pt", "1d", "1/3", "2/3", 0.5], ["Po", "1f", "2/3", "1/3", 0.5], ["O", "6l", 0.0144, 0.3752, 0.7086]]}}, "values": {"formation_energy_eV_per_atom": -1.365, "energy_above_hull_meV_per_atom": 0, "cohesive_energy_eV_per_atom": 4.33, "band_gap_eV": 1.3, "gap_is_direct": false, "least_direct_gap_eV": 1.68, "density_g_per_cm3": 7.23, "volume_Å3_per_atom": 15.0, "magnetic_order": "none", "formation_energy_with_spin_orbit_eV_per_atom": -1.3, "band_gap_with_spin_orbit_eV": 1.25, "least_direct_gap_with_spin_orbit_eV": 1.48, "dimensions_of_bonding": 3, "is_polar": false, "nearest_neighbours_Å": {"Pt–O": 2.0, "Po–O": 2.09, "Sr–O": 2.52}, "neighbours": {"Sr": "6 O at 2.52 Å [SrO₆ octahedron, angles 85 to 97°]", "Pt": "6 O at 2.00 Å [PtO₆ octahedron, angles 83 to 93°]", "Po": "6 O at 2.09 Å [PoO₆ octahedron, angles 79 to 94°]", "O": "1 Pt at 2.00 Å, 1 Po at 2.09 Å (Pt–O–Po 99°) and 1 Sr at 2.52 Å"}, "shortest_distances_of_other_pairs_Å": {"Pt–Po": 3.11}, "lowest_mixture_of_other_formulas": [{"formula": "Sr2Pt3O9", "space_group": "I23", "share_of_atoms": 0.518, "formation_energy_eV_per_atom": -1.404, "structure_is_by_analogy": true}, {"formula": "SrPo3O8", "space_group": "C2/c", "share_of_atoms": 0.444, "formation_energy_eV_per_atom": -1.384, "structure_is_by_analogy": true}, {"formula": "O2", "space_group": "C2/m", "share_of_atoms": 0.037, "formation_energy_eV_per_atom": -0.028, "structure_is_from": "the Materials Project"}], "energy_above_that_mixture_meV_per_atom": -21}, "notes_on_the_results": {"notes": ["Through its 6 O, Sr shares corners with 6 Pt and 6 Po. Through its 6 O, Pt shares edges with 3 Po, and corners with 6 Sr. Through its 6 O, Po shares edges with 3 Pt, and corners with 6 Sr.", "The formation energy is relative to fcc Sr (ferromagnetic in r²SCAN, unlike the real metal; the moments lower that metal by about 8 meV per Sr atom), fcc Pt, simple cubic Po and O₂ molecules.", "The relaxed crystal is itself among the listed phases, one built by analogy with a form of SrPtTeO₆.", "No moments survive from a start with parallel spins.", "The band gap is indirect, from M to Γ. The least direct gap lies at a point near k = (0, 0, 0.04). Here k is in the reciprocal axes of the conventional cell."]}, "run_times": {"relaxation_and_ground_state": ["The learned potential PET-MAD, first guess at the structure, which DFT may not use (9 atoms): 18 s on 4 vCPUs (AMD EPYC).", "Our DFT code, r²SCAN single point, 3 runs (9 atoms): from 6 s (4×4×4 k-mesh) to 39 s (81 k-points, spin-polarised) on 4 vCPUs (Intel Xeon), summing to 76 s.", "Our DFT code, r²SCAN relaxation (9 atoms, 81 k-points, 10 steps): 43 s on 4 vCPUs (Intel Xeon).", "Our DFT code, r²SCAN single point with band energies, 3 runs (9 atoms, 81 k-points): from 11 s (bands at 6 k-points) to 35 s (bands at 66 k-points) on 4 vCPUs (Intel Xeon), summing to 62 s.", "Our DFT code, r²SCAN+SOC single point with band energies (9 atoms, 4×4×4 k-mesh, bands at 10 k-points): 40 s on 4 vCPUs (Intel Xeon).", "Together these used 16 vCPU-minutes."]}}